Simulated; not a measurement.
{"formula": "YAl2B28", "space_group": "P1", "property": "refractive index and optical absorption", "method": {"name": "r²SCAN by independent particles, moved to HSE06's gap, without excitons, local fields, phonons or spin–orbit coupling", "program": "dft", "known_error": "In our tests on 54 crystals with direct gaps over 1.2 eV, it missed the refractive index measured below the gap by 3% on average, while Abbe numbers were about a quarter too high, and absorption near the edge was often only half the measured."}, "notes": ["Coordinates of k are in the reciprocal axes of the conventional cell.", "The remaining notes are on the crystal's structure and ground state.", "In an intermetallic compound, boride, carbide or silicide of a transition metal, the gap in r²SCAN can be too wide as well as too narrow."], "caution": "Some of these results are doubtful; see the notes after them.", "values": {"refractive_index_at_long_wavelengths": 3.81, "electronic_permittivity": 14.6, "refractive_index_at_589_nm": 3.19, "refractive_index_at_589_nm_by_polarisation": {"at 40° from a": 2.96, "at 24° from c": 3.15, "at 12° from b": 3.45}, "birefringence_at_long_wavelengths": 0.743, "birefringence_at_589_nm": 0.49, "abbe_number": null, "onset_of_direct_absorption_at_1_per_μm_eV": 0.54, "onset_above_band_gap_eV": 0.13, "onset_of_direct_absorption_at_10_per_μm_eV": 0.79, "direct_absorption_at_589_nm_per_μm": 8.3, "efficiency_of_an_ideal_solar_cell_0.5_μm_thick_by_direct_absorption_percent": 9.5}, "structure": {"cell": {"a": 7.227, "b": 7.249, "c": 10.932, "alpha": 103.43, "beta": 100.67, "gamma": 111.29}, "sites": [["Y", "1a", -0.0007, -0.0007, -0.0007], ["Y", "1a", 0.2007, 0.4984, 0.2992], ["Al", "1a", 0.5711, 0.202, 0.6298], ["Al", "1a", 0.5949, 0.4859, 0.8881], ["Al", "1a", 0.6121, 0.7667, 0.1566], ["Al", "1a", 0.9512, 0.4698, 0.5153], ["B", "1a", 0.2022, 0.6071, 0.7824], ["B", "1a", 0.1977, 0.1057, 0.2831], ["B", "1a", 0.2022, 0.2617, 0.4455], ["B", "1a", 0.2039, 0.7635, 0.9433], ["B", "1a", 0.2198, 0.1201, 0.5576], ["B", "1a", 0.221, 0.3717, 0.806], ["B", "1a", 0.2252, 0.6204, 0.0612], ["B", "1a", 0.2236, 0.8741, 0.3079], ["B", "1a", 0.2307, 0.3756, 0.9745], ["B", "1a", 0.2351, 0.8781, 0.4747], ["B", "1a", 0.3532, 0.6162, 0.9376], ["B", "1a", 0.3562, 0.1172, 0.4334], ["B", "1a", 0.3682, 0.2854, 0.7178], ["B", "1a", 0.3751, 0.689, 0.6929], ["B", "1a", 0.3826, 0.5296, 0.5379], ["B", "1a", 0.3749, 0.1906, 0.193], ["B", "1a", 0.3779, 0.0287, 0.0335], ["B", "1a", 0.3763, 0.7958, 0.2231], ["B", "1a", 0.399, 0.2901, 0.0582], ["B", "1a", 0.4045, 0.7935, 0.5598], ["B", "1a", 0.5198, 0.5296, 0.6877], ["B", "1a", 0.5131, 0.0292, 0.1907], ["B", "1a", 0.5603, 0.1982, 0.9757], ["B", "1a", 0.5602, 0.453, 0.2287], ["B", "1a", 0.5622, 0.9493, 0.728], ["B", "1a", 0.5707, 0.7035, 0.4811], ["B", "1a", 0.5683, 0.1862, 0.8172], ["B", "1a", 0.5723, 0.698, 0.3217], ["B", "1a", 0.6196, 0.7907, 0.9684], ["B", "1a", 0.6312, 0.7819, 0.8066], ["B", "1a", 0.6248, 0.2897, 0.4677], ["B", "1a", 0.6308, 0.033, 0.0595], ["B", "1a", 0.6421, 0.5354, 0.5614], ["B", "1a", 0.6282, 0.2814, 0.3093], ["B", "1a", 0.6754, 0.4516, 0.0978], ["B", "1a", 0.6866, 0.9552, 0.5987], ["B", "1a", 0.7911, 0.1907, 0.2289], ["B", "1a", 0.8025, 0.6964, 0.7294], ["B", "1a", 0.8145, 0.4556, 0.2538], ["B", "1a", 0.8222, 0.6888, 0.0691], ["B", "1a", 0.8188, 0.2937, 0.0945], ["B", "1a", 0.8219, 0.192, 0.5659], ["B", "1a", 0.8234, 0.9557, 0.7515], ["B", "1a", 0.829, 0.7963, 0.5951], ["B", "1a", 0.8414, 0.3679, 0.8488], ["B", "1a", 0.8388, 0.8665, 0.3533], ["B", "1a", 0.9608, 0.1072, 0.3129], ["B", "1a", 0.9678, 0.6113, 0.8126], ["B", "1a", 0.9715, 0.1093, 0.4802], ["B", "1a", 0.9734, 0.3659, 0.7272], ["B", "1a", 0.9759, 0.6096, 0.9792], ["B", "1a", 0.9736, 0.865, 0.23], ["B", "1a", 0.9944, 0.2223, 0.8417], ["B", "1a", 0.9923, 0.7235, 0.3434], ["B", "1a", 0.9961, 0.3803, 0.0039], ["B", "1a", 0.9971, 0.878, 0.5039]], "relaxed_in": "r²SCAN", "starting_structure": "a guess, made by putting other elements into another crystal's structure, and relaxing or resizing it with learned potentials"}, "ground_state": {"method": "r²SCAN", "program": "dft", "energy_above_hull_meV_per_atom": 0, "magnetic_order": "none"}, "notes_on_the_results": {"notes": ["Every transition is moved up by 0.23 eV, which makes the least direct gap 0.54 eV, as in HSE06. The band gap in HSE06 is 0.40 eV, and without phonons nothing is absorbed between the two. The calculated cell is nearly 2 copies of a smaller one, whose bands it folds together, so the least direct gap here may be an indirect gap of that smaller cell.", "The transition across r²SCAN's least direct gap, at a point near k = (0.04, 0.39, −0.2) in this cell's folded zone, is weak: its Kane energy 2|p|²/m is 0.34 eV, as a mean over polarisations. No transition at that point up to 3.0 eV higher has a mean Kane energy of 1 eV.", "Some polarisation reaches 1 per μm at 0.54 eV, and at 0.70 eV all of them do, a spread of 0.16 eV. The first polarisation lies at 41° from c and the last at 38° from b, 78° apart.", "Up to 8 eV, the mean ε₂, smoothed by 0.1 eV, has peaks of 9.9 at 0.8 eV and 13 at 6.6 eV.", "Light of 589 nm lies above the direct gap, so the index there is the real part of a complex one, which we haven't tested and which can change fast with the wavelength. The mean index rises by 0.0826 from 656 to 486 nm, for an Abbe number of 26.6, which doesn't count, since the crystal absorbs at or near those wavelengths.", "Sunlight (AM1.5G) offers 66.9 mA/cm² above the band gap of 0.40 eV, of which a film 500 nm thick on a mirror, with no reflection at its front, absorbs 65.3 by direct transitions. With only the radiative loss of a perfect absorber with that gap, a film's efficiency would be 9.5%.", "The onsets share the error of HSE06's gap. In our tests on 27 semiconductors to which it gave under 1 eV, HSE06 missed the measured gap by 0.2 eV on average.", "The remaining notes are on the crystal's structure and ground state.", "The crystal's relaxation moved far from the starting structure."]}, "run_times": {"this_property": ["HSE06 single point with band energies, 3 runs (62 atoms, 36 k-points): from 74 s (bands at 10 k-points) to 80 s (bands at 15 k-points) on 32 vCPUs (AMD EPYC), summing to 3.9 min.", "r²SCAN single point with independent-particle optics (62 atoms, 75 k-points, 244 bands, k·p interpolation between the k-points): 73 s on 16 vCPUs (AMD EPYC).", "r²SCAN single point with independent-particle optics (62 atoms, 75 k-points, 1 k-point for the optics, 78 empty bands): 57 s on 16 vCPUs (AMD EPYC).", "Together these used 2.6 vCPU-hours."]}}